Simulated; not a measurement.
{"formula": "Tb3Ni19B10", "space_group": "C2/m", "property": "plasma frequency and Fermi velocity", "method": {"name": "r²SCAN", "program": "Our DFT code and BoltzTraP2 26.3.1", "known_error": "In our tests on 28 metals, its plasma frequencies missed the measured ones by 13% in the median and were mostly too high, most of all in the magnets Fe and FeSn, at 1.7 and 2.6 times the measured."}, "notes": ["BoltzTraP2 interpolated the bands from 11358 irreducible k-points. The sums over the Fermi surface are at 300 K, without spin–orbit coupling. The plasma frequency is Drude's, unscreened. All electrons are taken to have one mean free path λ, which isn't calculated. Correlations that make electrons heavier are left out.", "The remaining notes are on the crystal's structure and ground state.", "Tb is calculated as trivalent, with its 4f electrons held in the core, so their moment and levels are left out. Its PAW file is pslibrary's, regenerated with an added f projector that was set by agreement with VASP."], "structure": {"cell": {"a": 13.055, "b": 8.674, "c": 5.732, "beta": 91.45}, "sites": [["Tb", "2a", 0, 0, 0], ["Tb", "4i", 0.3743, 0, 0.6113], ["Ni", "2c", 0, 0, 0.5], ["Ni", "4i", 0.1626, 0, 0.7013], ["Ni", "4i", 0.1838, 0, 0.2701], ["Ni", "4i", 0.3783, 0, 0.1242], ["Ni", "8j", 0.0298, 0.258, 0.6988], ["Ni", "8j", 0.1281, 0.2499, 0.074], ["Ni", "8j", 0.2183, 0.2634, 0.6987], ["B", "4g", 0, 0.3817, 0], ["B", "8j", 0.1182, 0.1814, 0.4303], ["B", "8j", 0.2456, 0.1037, 0.9741]], "relaxed_in": "r²SCAN", "starting_structure": "a calculated one from the Materials Project"}, "values": {"plasma_frequency_eV": 2.06, "rms_fermi_velocity_1e5_m_per_s": 1.78, "resistivity_times_mean_free_path_1e-16_ohm_m2": 22.4, "lowest_plasma_frequency_eV": 1.86, "highest_plasma_frequency_eV": 2.21, "resistivity_times_mean_free_path_along_best_axis_1e-16_ohm_m2": 19.8, "resistivity_times_mean_free_path_along_worst_axis_1e-16_ohm_m2": 26.7}, "ground_state": {"method": "r²SCAN", "program": "our DFT code", "energy_above_hull_meV_per_atom": 11, "magnetic_order_without_4f_moments": "none"}, "notes_on_the_results": {"notes": ["The plasma frequency is 2.21 eV at 3° from [101], 2.10 along b and 1.86 at 25° from c, with a root mean square of 2.06. On their own k-mesh, these sums have 0.52 states per eV and atom at the Fermi level.", "The resistivity times λ is 19.8 × 10⁻¹⁶ Ω m² at 3° from [101], 21.7 along b and 26.7 at 25° from c, with a harmonic mean of 22.4."]}, "run_times": {"this_property": ["Our DFT code, r²SCAN single point with band energies, 49 runs (32 atoms, 147 k-points): from 39 s (bands at 70 k-points) to 8.6 min (bands at 437 k-points) on 16 vCPUs, summing to 2.3 h.", "BoltzTraP2, band interpolation and Boltzmann transport, 4 runs (32 atoms, 11 bands): from 3 s (511 irreducible k-points) to 10 s (1,376 irreducible k-points) on 4 vCPUs (AMD EPYC), summing to 21 s.", "BoltzTraP2, band interpolation and Boltzmann transport, 2 runs (32 atoms, 11 bands): 45 s (4,057 irreducible k-points) and 6.8 min (11,358 irreducible k-points) on 32 vCPUs (AMD EPYC).", "Together these used 40 vCPU-hours."]}}